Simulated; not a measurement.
{"formula": "Fe2HBr6", "space_group": "P-1", "property": "magnetic ground state among collinear orders", "method": {"name": "r²SCAN+U+rVV10 (U = 2.5 eV on Fe)", "program": "dft", "known_error": "On oxides and halides with a U in our tests, it told rightly whether a magnet has a net moment or is an antiferromagnet in 158 of 184, missed measured ordered moments by 0.3 μB on average, and gave an order to 10 of 11 that really have none. Its competing phases and elements may have used any of our builds. Put on one zero, their energies agreed within 0.13 meV per atom in nine of ten, but about one magnetic run in fifty ended in another state."}, "notes": ["The moments are spins alone, and a site's is that within a sphere whose radius is about 0.4 of its atom's shortest bond.", "A label such as Fe1 counts that element's sites, in the structure's order.", "In our tests on five chlorides and bromides, the gap in r²SCAN with a U was up to 1.5 eV too narrow.", "With a U, an order of the d orbitals can distort a crystal far more than it really does."], "caution": "Some of these results are doubtful; see the notes after them.", "structure": {"cell": {"a": 6.718, "b": 8.725, "c": 8.884, "alpha": 84.85, "beta": 83.89, "gamma": 83.8}, "sites": [["Fe", "2i", 0.1882, 0.1292, 0.2844], ["Fe", "2i", 0.3077, 0.7203, 0.894], ["H", "2i", 0.2553, 0.7676, 0.2674], ["Br", "2i", 0.1318, 0.6354, 0.1244], ["Br", "2i", 0.1344, 0.9558, 0.7909], ["Br", "2i", 0.138, 0.293, 0.479], ["Br", "2i", 0.3585, 0.5434, 0.7165], ["Br", "2i", 0.3613, 0.8633, 0.3601], ["Br", "2i", 0.3758, 0.2097, 0.038]], "relaxed_in": "r²SCAN+U+rVV10 (U = 2.5 eV on Fe)", "starting_structure": "a calculated one from the Alexandria database"}, "values": {"magnetic_order": "antiferromagnetic", "kind_of_order_is_decided_in_this_method": false, "net_moment_μB_per_formula_unit": 0.0, "site_moments_μB": {"Fe1": [3.45, -3.45], "Fe2": [3.83, -3.83], "Br1": [0.1, -0.1], "Br3": [0.06, -0.06], "Br4": [0.19, -0.19], "Br2": [0.09, -0.09], "Br6": [0.07, -0.07]}, "list_of_orders": [{"order": "the ground state's order (spins opposed in all of the Fe1–Fe2 pairs at 3.90 Å, all of the Fe2–Fe2 pairs at 4.76 Å, none of the Fe1–Fe1 pairs at 4.84 Å and none of the Fe1–Fe2 pairs at 5.15 Å)", "energy_meV_per_magnetic_atom": -26}, {"order": "spins opposed in all of the Fe1–Fe2 pairs at 3.90 Å, none of the Fe2–Fe2 pairs at 4.76 Å, none of the Fe1–Fe1 pairs at 4.84 Å and all of the Fe1–Fe2 pairs at 5.15 Å", "energy_meV_per_magnetic_atom": -26}, {"order": "spins opposed in all of the Fe1–Fe2 pairs at 3.90 Å, all of the Fe2–Fe2 pairs at 4.76 Å, none of the Fe1–Fe1 pairs at 4.84 Å and all of the Fe1–Fe2 pairs at 5.15 Å", "energy_meV_per_magnetic_atom": -25}, {"order": "parallel spins", "energy_meV_per_magnetic_atom": 0}]}, "ground_state": {"method": "r²SCAN+U+rVV10", "program": "dft", "energy_above_hull_meV_per_atom": 88}, "notes_on_the_results": {"notes": ["By their coarse meshes of k-points, the list's energies can be several meV off.", "The crystal's relaxation began in space group C2/c with 18 atoms in the primitive cell, and didn't keep that symmetry.", "The magnetic order is undecided, since the lowest states are too close to rank with confidence. One of them has a net moment of 1.0 μB per formula unit, and the values are for another. Spins are opposed in all of the Fe1–Fe2 pairs at 3.89 Å and in all of the Fe2–Fe2 pairs at 4.75 Å.", "This is the lowest state found from 40 collinear starts. The list's distances and energies, per Fe, are from rougher runs with fewer k-points, on the structure relaxed from parallel spins. With the two compared states relaxed and with the full k-points, this state lies 28 meV per Fe below parallel spins. The gap depends on the order: in r²SCAN+U+rVV10 and on the same k-points, another state, with a net moment of 1.0 μB per formula unit, has a gap that is 0.07 eV narrower. The list leaves out further states, from −25 up.", "The electrons with a U may settle in several states, and this is the lowest that a search found in this cell. The orbitals with a U have less symmetry than the starting structure, and the atoms were free to follow. A run that starts from free atoms' orbitals, with high parallel spins, ends instead in a metal. That lies 13 meV per atom above the lowest state that a search of the orbitals finds, with both on a starting guess that a learned potential had relaxed and DFT hadn't."]}}